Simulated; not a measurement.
{"formula": "BaMgNiGa2", "space_group": "P4/mmm", "property": "optical response and colour of a metal", "method": {"name": "r²SCAN", "program": "dft", "known_error": "In our tests on 21 metals, its reflectance near 633 nm missed the measured one by 4 percentage points in the median, but by 19 to 28 in copper, TiN and AuAl₂, and in an earlier test by 38 in VN."}, "notes": ["The spectrum is that of independent particles, without local fields or spin–orbit coupling. The free electrons' damping isn't calculated, but taken as 0.1 eV. The transitions between bands are smeared by 0.1 eV, and their lifetimes, which would smooth peaks and dips, are left out.", "A reflectance is a flat surface's at normal incidence, and the colour is that of its mirror reflection in daylight. They and ε are means over polarisations. The film is free-standing and has that mean ε, and the sunlight is AM1.5G. The sphere is far smaller than the wavelength, and a value for a range is a mean over photon energy.", "The lowest plasmon is taken as the first energy at which ε₁ rises through zero with an ε₂ under 2, or under 5 if that zero is sharp. The strongest peak of energy loss can lie far higher. Over 8 eV ε₁ often grazes zero, so the plasmon can be many eV wide, and another zero could have counted. Its energy hasn't been tested against measurement."], "structure": {"cell": {"a": 4.714, "c": 4.917}, "sites": [["Ba", "1a", 0, 0, 0], ["Mg", "1c", 0.5, 0.5, 0], ["Ni", "1d", 0.5, 0.5, 0.5], ["Ga", "2e", 0, 0.5, 0.5]], "relaxed_in": "r²SCAN", "starting_structure": "a calculated one from the Alexandria database"}, "values": {"unscreened_plasma_energy_of_free_electrons_eV": 2.87, "least_unscreened_plasma_energy_over_polarisations_eV": 2.64, "polarisation_of_plasmon_and_onset": "across c", "lowest_plasmon_eV": 11.44, "interband_onset_eV": null, "reflectance_percent": {"450 nm": 55, "550 nm": 58, "633 nm": 55, "650 nm": 54}, "permittivity_at_633_nm": {"ε1": 6.0, "ε2": 27}, "interband_ε2": {"0.5 eV": 28, "0.75 eV": 21, "1 eV": 18, "1.25 eV": 22, "1.5 eV": 22, "2 eV": 27, "3 eV": 14, "5 eV": 5.2}, "colour_CIELAB": {"L*": 80, "a*": -2, "b*": 2, "C*": 3}, "sunlight_absorbed_by_an_opaque_piece_percent": 46, "daylight_through_a_10_nm_film_percent": 18, "width_of_hyperbolic_range_eV": 0.0, "absorption_of_a_small_sphere_in_water_um2_per_um3": {"400 to 700 nm": 14, "700 to 1350 nm": 4.6}, "mean_interband_ε2_from_800_to_2500_nm": 21}, "ground_state": {"method": "r²SCAN", "program": "dft", "energy_above_hull_meV_per_atom": 128, "magnetic_order": "none"}, "notes_on_the_results": {"notes": ["The free electrons' plasma energy is 2.87 eV (3.0 across c and 2.6 along c). The plasmon is given for light polarised across c, where the crystal conducts best. That polarisation's ε₁ first rises through zero at 0.70 eV, but with an ε₂ of 27 that is too damped to count as a plasmon. The lowest zero that is sharp, or has little loss, is the plasmon at 11.44 eV.", "Up to 8 eV, the mean ε₂ of the transitions between bands has a local peak of 27 at 2.0 eV. For light polarised across c, the ε₂ of the transitions between bands is already over 1 at 0.3 eV, the lowest energy that is looked at, so no onset is given. A clear window, in which it stays under 1 just above the plasmon, is looked for only where the plasmon lies under 5 eV.", "At 633 nm, by axis, ε is 5.5 + 32i across c and 6.9 + 18i along c. Depending on the polarisation, it reflects 59% across c and 47% along c, a contrast of 12 points.", "The absorption of a small sphere of it in water has no strong, clear peak between 0.5 and 5 eV, but rises to 97 μm² per μm³ by 5 eV. The sphere's plasmon needs ε₁ near −3.5 and a small ε₂.", "From 2.12 eV to 2.59 eV, ε₁ is negative for one polarisation and positive for another, and that is the widest of several such stretches. But to count as hyperbolic it has to be larger in size than ε₂ in both, and no such range is 0.05 eV wide. Within that stretch it comes nearest at 2.20 eV, where ε is −3.1 + 29i across c and 1.9 + 18i along c."]}, "run_times": {"this_property": ["r²SCAN single point with independent-particle optics (5 atoms, 588 k-points, 294-point k-mesh for the optics, 75 bands, k·p interpolation between the k-points): 52 s on 4 vCPUs (Intel Xeon)."]}}